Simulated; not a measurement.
{"subject": "Diffusion of one Mo adatom on Cu(110) under 1.5% of biaxial compression", "series": ["Adatoms on Cu(110) under 1.5% of biaxial compression, in which the adatom changes", "Mo adatoms on Cu(110), under strain, in which the biaxial strain changes"], "substrate": "The cell has Cu₈₄ and one adatom, in 9.92 × 10.52 Å at 90°, and is 23.1 Å high. It was cut from the fcc crystal (a = 3.561 Å in r²SCAN+rVV10), with close-packed rows along x, and its lowest 36 atoms are held. The clean slab was relaxed in each semilocal method, also from one random shake, which found nothing lower by over 0.02 eV. No other reconstruction was tried, whatever the real face does.", "method": {"r²SCAN+rVV10": "Plane-wave PAW in the DFT code, with a cutoff of 450 eV (the middle of a smooth one), 3 × 3 k-points centred on Γ, Gaussian smearing of 0.15 eV extrapolated to zero, and a dipole correction. Spin is collinear, with a free moment. Each site and saddle is converged to 0.03 eV/Å on DFT's own forces, and each saddle's DFT curvature along its path is negative or nearly zero, unless a doubt says otherwise. Forces had an SCF tolerance of 1e-6 eV an atom, which is looser than the default. Each energy had the default, and the program's search for lower electronic states.", "PBEsol": "Converged in the same way at its own lattice constant (+0.1%), with a cutoff of 420 eV. Its points began at r²SCAN+rVV10's, and it had no search of its own for other sites or paths.", "RPBE": "Converged in the same way at its own lattice constant (+3.2%), with a cutoff of 420 eV. Its points began at r²SCAN+rVV10's, and it had no search of its own for other sites or paths.", "search": "The learned potential PET-MAD-S v1.6.0 and then PET-OMat-S v1.0.0, corrected to this case's 24 r²SCAN+rVV10 points, proposed the structures. From 6 unlike places it found 1 site and traced 2 paths between sites, and 2 exchanges with one surface atom, of which DFT followed the lowest if it came within about 0.6 eV of the hops. Every energy here is DFT's, but which sites a saddle joins, and the stability of each point in other directions, rest on that corrected potential.", "left_out": "The energies have no zero-point or thermal part, and no spin–orbit coupling. The cell is neutral, and the surface has no defects but those named."}, "known_errors": ["No measurement on a strained, capped, alloyed or partly covered metal was compared. Against 87 measured barriers on flat faces, mostly of metals, r²SCAN+rVV10's median error is 26% (0.08 eV), more often too high than too low, which misses our mark of 20%. Between cases that share an adatom or a substrate and differ by over 0.1 eV, it has the right order in 169 of 186 pairs, with a mean error of 47% of the mean difference. The measurements have errors too, and those of different laboratories sometimes differ severalfold. On the 67 that all three have, the median errors are 25% in r²SCAN+rVV10, 26% in PBEsol and 19% in RPBE.", "Against 26 measured adsorption energies of metal atoms, nearly all on metals, r²SCAN+rVV10's median error is 26% (0.53 eV; always guessing the measured median gives 15%), and it binds too strongly in 21. That misses our mark of 10%.", "A harder search from other starts, begun on another potential, was made for 24 random cases of this sort. It changed none of 31 barriers by over 0.03 eV, and 2 more had a value in only one of the searches. Rearranged structures are only met by chance, and it met one over 0.1 eV below the usual search's lowest in 1 of those cases. In one its lowest site was 1.6 eV (20%) higher.", "In 15 random cases on flat metals, two more layers with a finer k-mesh and more vacuum changed barriers by a mean of 0.01 eV (2% of their mean size) and at most 0.03 eV, and adsorption energies by a mean of 0.04 eV (1% or less of their mean size) and at most 0.14 eV. In 1 case the larger cell gave no barrier. In one more the two cells' lowest sites were unlike structures, 2.8 eV apart.", "In 11 random cases on flat metals, a wider cell changed barriers by a mean of 0.01 eV (3% of their mean size) and at most 0.07 eV, and adsorption energies by a mean of 0.04 eV (1% of their mean size) and at most 0.11 eV. In one more the two cells' lowest sites were unlike structures, 1.1 eV apart."], "meanings": "An adsorption energy is from the clean slab and the free atom, and is negative where the atom binds. A barrier for hopping is the highest saddle on the lowest route that was found from the adatom's lowest site to a copy of it, less that site's energy. A structure counts as rearranged, and not as a site, if an atom of the slab has left its place, or if the adatom lies over 2 Å below where it would touch the slab from above (by covalent radii). In an exchange the adatom takes a surface atom's place, and that atom becomes the adatom. Its barrier also counts from the lowest site.", "doubts": ["Some of these results are doubtful; see the notes after them."], "energies_eV": {"barrier for hopping, in the easiest direction": {"r²SCAN+rVV10": 0.141, "PBEsol": 0.176, "RPBE": 0.143}, "barrier for hopping, in any other direction": {"r²SCAN+rVV10": 1.231, "PBEsol": 1.661, "RPBE": 1.209}, "barrier for exchange with a surface atom": {"r²SCAN+rVV10": 0.184, "PBEsol": 0.115, "RPBE": 0.114}, "adsorption energy": {"r²SCAN+rVV10": -3.012, "PBEsol": -3.663, "RPBE": -2.555}, "adsorption energy in the rearranged structure": {"r²SCAN+rVV10": -3.336}}, "agreement_between_methods": ["The barrier for hopping spans 0.035 eV among these 3 methods, or 23% of their mean size.", "The adsorption energy spans 1.108 eV among these 3 methods, or 36% of their mean size.", "Of the easiest hop and exchange, the easiest hop is lower in r²SCAN+rVV10, while exchange is lower in PBEsol and RPBE.", "They agree on the sign of each energy that more than one of them gives."], "rates_per_second": {"about": "At 25, 100, 250 and 400 °C, for crossing one copy of that saddle from the site that its barrier counts from, by transition-state theory with no tunnelling or recrossing. Every method takes r²SCAN+rVV10's prefactors, which treat the adatom alone, on a held slab, as a quantum harmonic oscillator. The prefactors haven't been checked against measurements, and an error of 0.1 eV in a barrier changes a rate 49-fold at 25 °C and 5.6-fold at 400 °C.", "hopping, in the easiest direction": {"prefactor": "1.6e12, 1.6e12, 1.6e12, 1.6e12 (from vibrations of 1.9, 3.7 and 3.9 THz at the site, and 3.9 and 4.4 THz across the saddle)", "note": "The barrier is under 3 kT from 400 °C in r²SCAN+rVV10 and RPBE. The motion is then no longer by separate hops, and the rate is only a scale.", "r²SCAN+rVV10": "6.5e9, 1.9e10, 6.9e10, 1.4e11", "PBEsol": "1.7e9, 6.6e9, 3.2e10, 7.5e10", "RPBE": "6.0e9, 1.8e10, 6.6e10, 1.3e11", "fastest_over_slowest": "3.9, 3, 2.2, 1.8"}, "hopping, in any other direction": {"prefactor": "3.9e12, 3.9e12, 3.9e12, 3.9e12 (from vibrations of 1.9, 3.7 and 3.9 THz at the site, and 1.9 and 3.7 THz across the saddle)", "r²SCAN+rVV10": "6.1e-9, 9.2e-5, 5.4e0, 2.3e3", "PBEsol": "3.3e-16, 1.4e-10, 3.9e-4, 1.4e0", "RPBE": "1.4e-8, 1.8e-4, 8.7e0, 3.4e3", "fastest_over_slowest": "4.4e7, 1.3e6, 2.3e4, 2.4e3"}, "exchange with a surface atom": {"prefactor": "1.6e12, 1.6e12, 1.6e12, 1.6e12 (assumed to be that for hopping in the easiest direction, so these rates may be tenfold off or more)", "note": "The barrier is under 3 kT from 250 °C in PBEsol and RPBE. The motion is then no longer by separate hops, and the rate is only a scale.", "r²SCAN+rVV10": "1.2e9, 5.1e9, 2.6e10, 6.6e10", "PBEsol": "1.8e10, 4.4e10, 1.2e11, 2.2e11", "RPBE": "1.8e10, 4.5e10, 1.2e11, 2.2e11", "fastest_over_slowest": "15, 8.8, 4.7, 3.3"}}, "routes_in_r²SCAN+rVV10": {"barrier for hopping, in the easiest direction": "The route runs along the close-packed rows. On the corrected potential the route has 1 move, of 2.5 Å, and advances by (-2.5, 0.0) Å.", "barrier for hopping, in any other direction": "The route runs across the close-packed rows. On the corrected potential the route has 1 move, of 3.5 Å, and advances by (0.0, 3.5) Å.", "barrier for exchange with a surface atom": "On the corrected potential the Cu atom that is pushed out ends 4.6 Å from where the adatom was, across the close-packed rows."}, "sites_and_saddles_in_r²SCAN+rVV10": {"lowest site": {"place": "a hollow of the trough", "nearest_neighbours_A": "2 Cu at 2.60, 1 Cu at 2.62, 2 Cu at 2.63", "height_over_the_clean_slab's_outermost_atom_A": 1.43, "most_displaced_atom_of_the_slab": "Cu, by 0.09 Å", "adatom's_Bader_charge_e": 0.4, "adatom's_Hirshfeld_moment_muB": 3.71, "cell's_moment_muB": 4.0, "change_in_the_work_function_eV": -0.35, "atoms_around_the_adatom_A": "Mo 0.00 0.00 0.00; Cu -1.18 -1.84 -1.41; Cu -1.18 1.84 -1.40; Cu 0.06 0.00 -2.62; Cu 1.29 -1.82 -1.40; Cu 1.29 1.82 -1.40; Cu -2.41 0.00 -2.53; Cu 2.53 0.00 -2.54"}, "saddle of the hop in the easiest direction": {"energy_over_the_lowest_site_eV": 0.141, "place": "a long bridge, in the trough", "nearest_neighbours_A": "2 Cu at 2.45, 1 Cu at 2.75, 1 Cu at 2.76", "height_over_the_clean_slab's_outermost_atom_A": 1.37, "most_displaced_atom_of_the_slab": "Cu, by 0.26 Å", "adatom's_Bader_charge_e": 0.41, "adatom's_Hirshfeld_moment_muB": 3.67, "cell's_moment_muB": 3.96, "change_in_the_work_function_eV": -0.33, "adatom's_rough_share_of_the_motion_along_the_path": 0.9, "atoms_around_the_adatom_A": "Mo 0.00 0.00 0.00; Cu 0.00 2.01 -1.40; Cu 0.00 -2.01 -1.40; Cu 1.21 0.00 -2.48; Cu -1.22 0.00 -2.47; Cu 2.43 -1.75 -1.30; Cu 2.43 1.75 -1.30; Cu -2.44 -1.76 -1.30; Cu -2.44 1.76 -1.30"}, "saddle of the hop in another direction": {"energy_over_the_lowest_site_eV": 1.231, "place": "a short bridge, on a row", "nearest_neighbours_A": "2 Cu at 2.55", "height_over_the_clean_slab's_outermost_atom_A": 2.2, "most_displaced_atom_of_the_slab": "Cu, by 0.03 Å", "adatom's_Bader_charge_e": 0.28, "adatom's_Hirshfeld_moment_muB": 4.75, "cell's_moment_muB": 5.31, "change_in_the_work_function_eV": -0.45, "adatom's_rough_share_of_the_motion_along_the_path": 0.98, "atoms_around_the_adatom_A": "Mo 0.00 0.00 0.00; Cu 1.26 0.00 -2.22; Cu -1.26 0.00 -2.22; Cu 0.00 -1.75 -3.37; Cu 0.00 1.76 -3.37; Cu 1.24 -3.50 -2.19; Cu -1.24 -3.50 -2.19; Cu 1.24 3.50 -2.18; Cu -1.24 3.50 -2.19; Cu 3.72 0.00 -2.18; Cu -3.72 0.00 -2.18"}, "saddle of the exchange": {"energy_over_the_lowest_site_eV": 0.184, "nearest_neighbours_A": "2 Cu at 2.48, 1 Cu at 2.58, 1 Cu at 2.75, 1 Cu at 2.80, 1 Cu at 2.97", "height_over_the_clean_slab's_outermost_atom_A": 1.22, "most_displaced_atom_of_the_slab": "Cu, by 0.79 Å", "adatom's_Bader_charge_e": 0.4, "adatom's_Hirshfeld_moment_muB": 3.42, "cell's_moment_muB": 3.63, "change_in_the_work_function_eV": -0.22, "adatom's_rough_share_of_the_motion_along_the_path": 0.25, "atoms_around_the_adatom_A": "Mo 0.00 0.00 0.00; Cu -0.46 -2.28 -0.87; Cu -0.46 2.10 -1.24; Cu 0.80 0.19 -2.45; Cu 1.94 -1.57 -1.16; Cu -1.62 0.15 -2.27; Cu 1.99 1.89 -1.15; Cu -2.83 -1.62 -1.15; Cu -2.90 1.94 -1.17; Cu -0.43 -1.58 -3.66; Cu 3.28 0.16 -2.35"}, "end of the exchange": {"nearest_neighbours_A": "1 Cu at 2.56, 1 Cu at 2.58, 1 Cu at 2.59, 1 Cu at 2.61, 2 Cu at 2.62, 1 Cu at 2.66, 1 Cu at 2.75", "height_over_the_clean_slab's_outermost_atom_A": 0.3, "most_displaced_atom_of_the_slab": "Cu, by 2.68 Å, with its neighbours 1 Cu at 2.36, 1 Cu at 2.40, 1 Cu at 2.41, 1 Cu at 2.54, 1 Mo at 2.59 Å", "place": "in the place of the atom that it pushed out", "adatom's_Bader_charge_e": 0.52, "adatom's_Hirshfeld_moment_muB": 2.83, "cell's_moment_muB": 3.39, "change_in_the_work_function_eV": -0.03, "atoms_around_the_adatom_A": "Mo 0.00 0.00 0.00; Cu 2.54 -0.02 -0.31; Cu -2.57 0.07 -0.26; Cu -1.62 -1.82 0.88; Cu 1.24 1.74 -1.49; Cu 1.24 -1.78 -1.47; Cu -1.26 1.75 -1.49; Cu -1.27 -1.78 -1.50; Cu -0.02 -0.02 -2.75; Cu -0.02 3.45 -0.29; Cu -0.06 -3.48 -0.23; Cu 2.47 -0.03 -2.78; Cu -2.51 -0.02 -2.77"}}, "clean_surface": {"work_function_eV": {"r²SCAN+rVV10": 4.38, "PBEsol": 4.43, "RPBE": 4.14}, "top_layer's_d_band_centre_from_the_Fermi_level_eV": {"r²SCAN+rVV10": {"Cu": -2.48}}}, "free_atom": {"moment_muB": {"r²SCAN+rVV10": 6.0, "PBEsol": 6.0, "RPBE": 6.0}}, "notes_on_the_results": {"doubts": ["The search met a structure in which the atom has gone beneath the surface, or displaced or reacted with its atoms, and which is 0.32 eV lower in r²SCAN+rVV10. So any barriers are those of a metastable adatom. In r²SCAN+rVV10 that structure is the exchange's end.", "The methods give the adatom unlike spins at its lowest site, with 3.7 μB in r²SCAN+rVV10, 2.5 μB in PBEsol and 3.4 μB in RPBE."]}, "run_times": ["r²SCAN+rVV10 relaxation of a bulk metal in the DFT code (1 atoms): 8 s on 8 vCPUs (AMD EPYC).", "r²SCAN+rVV10 relaxation of a clean slab (84 atoms): 403 s on 16 vCPUs (AMD EPYC).", "search for sites and paths on the learned potential PET-MAD-S v1.6.0 (85 atoms): 405 s on 8 vCPUs (AMD EPYC).", "r²SCAN+rVV10 single points that steer the search in the DFT code, 7 runs (85 atoms): 92 to 680 s each on 16 vCPUs (AMD EPYC, Intel Xeon).", "search for sites and paths on the learned potential PET-OMat-S v1.0.0, corrected to the DFT points so far, 3 runs (85 atoms): 122 to 424 s each on 8 vCPUs (AMD EPYC, Intel Xeon).", "r²SCAN+rVV10 points that settle a minimum, and its search for lower states, in the DFT code, 2 runs (85 atoms): 369 to 2,234 s each on 16 vCPUs (AMD EPYC, Intel Xeon).", "r²SCAN+rVV10 points that settle a saddle, and its search for lower states, in the DFT code, 3 runs (85 atoms): 541 to 1,247 s each on 16 vCPUs (AMD EPYC, Intel Xeon).", "r²SCAN+rVV10 single point of a clean slab, with the search for lower states, in the DFT code (84 atoms): 498 s on 16 vCPUs (AMD EPYC).", "r²SCAN+rVV10 states of a free atom in the DFT code (1 atoms): 25 s on 8 vCPUs (AMD EPYC).", "r²SCAN+rVV10 single points for the adatom's vibrations in the DFT code, 3 runs (85 atoms): 417 to 1,947 s each on 16 vCPUs (AMD EPYC, Intel Xeon).", "PBEsol relaxation of a bulk metal in the DFT code (1 atoms): 7 s on 8 vCPUs (AMD EPYC).", "PBEsol relaxation of a clean slab, 2 runs (84 atoms): 37 to 321 s each on 16 vCPUs (AMD EPYC).", "PBEsol single point of a clean slab, with the search for lower states, in the DFT code (84 atoms): 442 s on 16 vCPUs (Intel Xeon).", "PBEsol states of a free atom in the DFT code (1 atoms): 10 s on 8 vCPUs (AMD EPYC).", "PBEsol points that settle a minimum, and its search for lower states, in the DFT code (85 atoms): 496 s on 16 vCPUs (Intel Xeon 6975P-C).", "PBEsol points that settle a saddle, and its search for lower states, in the DFT code, 3 runs (85 atoms): 539 to 780 s each on 16 vCPUs (Intel Xeon).", "RPBE relaxation of a bulk metal in the DFT code (1 atoms): 6 s on 8 vCPUs (AMD EPYC).", "RPBE relaxation of a clean slab, 2 runs (84 atoms): 31 to 713 s each on 16 vCPUs (AMD EPYC, Intel Xeon).", "RPBE single point of a clean slab, with the search for lower states, in the DFT code (84 atoms): 441 s on 16 vCPUs (Intel Xeon).", "RPBE states of a free atom in the DFT code (1 atoms): 9 s on 8 vCPUs (AMD EPYC).", "RPBE points that settle a minimum, and its search for lower states, in the DFT code (85 atoms): 250 s on 16 vCPUs (AMD EPYC).", "RPBE points that settle a saddle, and its search for lower states, in the DFT code, 3 runs (85 atoms): 391 to 794 s each on 16 vCPUs (AMD EPYC, Intel Xeon)."]}